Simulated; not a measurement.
{"formula": "MnFe5Pt6", "space_group": "Cmmm", "property": "Bader charges", "method": {"name": "r²SCAN, with Bader's analysis of the density", "program": "our DFT code", "known_error": "In our tests on over 100 crystals, our DFT code's and VASP's mean charges of an element differed by 0.01 e in the median, and by about 0.3 e at most, in perchlorates, where our DFT code's match a calculation with all the electrons."}, "notes": ["A Bader charge is not an oxidation state: in a salt it's usually smaller, and in an alloy it also counts how the atoms share the space.", "Our own script averages the atoms' charges, and gives any maximum of the density on a bond between two like atoms of a non-metal or metalloid to those atoms.", "Electrons between the atoms, as in an electride, count as an atom's unless the density has a maximum there.", "The values leave out spin–orbit coupling.", "The remaining notes are on the crystal's structure and ground state.", "r²SCAN puts the magnetic metals Cr, Fe and Co too low in energy beside many of their compounds, so one that has been made can seem unstable, most of all where that element is among its competing phases.", "r²SCAN can give a metal moments that are too large, or that the real one lacks, and can choose the wrong order."], "caution": "The crystal's structure or ground state is in some doubt; see the notes after the results.", "structure": {"cell": {"a": 3.926, "b": 11.77, "c": 7.29}, "sites": [["Mn", "2a", 0, 0, 0], ["Fe", "2d", 0, 0, 0.5], ["Fe", "4i", 0, 0.3273, 0], ["Fe", "4j", 0, 0.334, 0.5], ["Pt", "4l", 0, 0.5, 0.251], ["Pt", "8n", 0, 0.1668, 0.2531]], "relaxed_in": "r²SCAN", "starting_structure": "a calculated one from the Alexandria database"}, "values": {"mean_charges_e": {"Mn": 0.98, "Fe": 0.79, "Pt": -0.82}, "mean_basin_volumes_Å3": {"Mn": 9.9, "Fe": 10.0, "Pt": 18.1}}, "ground_state": {"method": "r²SCAN", "program": "our DFT code", "energy_above_hull_meV_per_atom": 21, "magnetic_order": "antiferromagnetic"}, "notes_on_the_results": {"notes": ["The remaining notes are on the crystal's structure and ground state.", "In its magnetic order, a distortion strains the crystal by up to 0.9% and shifts atoms by up to 0.07 Å, which is averaged out in the structure that is given."]}, "run_times": {"this_property": ["Our DFT code, r²SCAN single point with Bader charges (24 atoms, 280 k-points, spin-polarised): 70 s on 16 vCPUs (AMD EPYC)."]}}